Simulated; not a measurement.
{"formula": "RbBaPTe4", "space_group": "P2_1/m", "property": "relaxed structure and formation energy", "method": {"name": "r²SCAN+rVV10", "program": "dft"}, "notes": ["The values with spin–orbit coupling rest on a further run, with no atom moved. All the others leave it out.", "The hull is built from a list of measured and predicted phases of these elements, in the same method. Most of those were relaxed by a learned potential and then loosely by DFT, which in a few left the potential's cell as it was.", "A label such as Te1 counts that element's sites, in the structure's order.", "The formation energy is relative to bcc Rb, bcc Ba, black P (measured enthalpies usually start from red P or else from white P, which lies higher) and trigonal Te.", "Our list of phases has no other structure of this formula, so none was compared."], "caution": "Some of these results are doubtful; see the notes after them.", "structure": {"cell": {"a": 7.359, "b": 7.619, "c": 10.129, "beta": 108.8}, "sites": [["Rb", "2e", 0.1933, 0.25, 0.4122], ["Ba", "2e", 0.2915, 0.25, 0.9622], ["P", "2e", 0.6833, 0.25, 0.7841], ["Te", "2e", 0.843, 0.25, 0.0396], ["Te", "2e", 0.9103, 0.25, 0.6543], ["Te", "4f", 0.4736, -0.0076, 0.7293]], "relaxed_in": "r²SCAN+rVV10", "before_relaxation": {"source": "a guess, made by putting other elements into a known structure and scaling its cell", "space_group": "P2_1/m", "cell": {"a": 7.534, "b": 7.567, "c": 10.803, "beta": 106.86}, "sites": [["Rb", "2e", 0.2244, 0.25, 0.4354], ["Ba", "2e", 0.2712, 0.25, 0.9605], ["P", "2e", 0.6876, 0.25, 0.8064], ["Te", "2e", 0.8381, 0.25, 0.0303], ["Te", "2e", 0.8931, 0.25, 0.6812], ["Te", "4f", 0.4939, 0.0009, 0.7623]]}}, "values": {"formation_energy_eV_per_atom": -0.867, "energy_above_hull_meV_per_atom": 70, "cohesive_energy_eV_per_atom": 3.24, "band_gap_eV": 0.44, "gap_is_direct": true, "least_direct_gap_eV": 0.44, "density_g_per_cm3": 4.72, "volume_Å3_per_atom": 38.4, "magnetic_order": "none", "formation_energy_with_spin_orbit_eV_per_atom": -0.866, "band_gap_with_spin_orbit_eV": 0.47, "least_direct_gap_with_spin_orbit_eV": 0.47, "dimensions_of_bonding": 3, "is_polar": false, "nearest_neighbours_Å": {"P–Te": 2.44, "Ba–Te": 3.46, "Rb–Te": 3.69}, "neighbours": {"Rb": "8 Te at 3.69 to 3.90 Å", "Ba": "9 Te at 3.46 to 3.93 Å", "P": "4 Te (1 at 2.44, 2 at 2.45 and 1 at 2.47 Å)", "Te1": "1 P at 2.47 Å, 4 Ba (1 at 3.63, 1 at 3.88 and 2 at 3.93 Å) and 1 Rb at 3.82 Å", "Te2": "1 P at 2.44 Å, 1 Ba at 3.46 Å and 3 Rb (1 at 3.69 and 2 at 3.90 Å)", "Te3": "1 P at 2.45 Å, 2 Ba at 3.56 and 3.64 Å and 2 Rb at 3.71 and 3.76 Å"}, "shortest_distances_of_other_pairs_Å": {"Ba–P": 3.86, "Rb–P": 4.29}, "lowest_mixture_of_other_formulas": [{"formula": "BaTe2", "space_group": "I4/mcm", "share_of_atoms": 0.321, "formation_energy_eV_per_atom": -1.433, "structure_is_from": "the Materials Project"}, {"formula": "Rb2Te5", "space_group": "C2/m", "share_of_atoms": 0.25, "formation_energy_eV_per_atom": -0.642, "structure_is_from": "the Materials Project"}, {"formula": "BaP4Te2", "space_group": "Pnma", "share_of_atoms": 0.25, "formation_energy_eV_per_atom": -0.641, "structure_is_from": "the Materials Project"}, {"formula": "Rb2Te3", "space_group": "Pnma", "share_of_atoms": 0.179, "formation_energy_eV_per_atom": -0.872, "structure_is_from": "the Materials Project"}], "energy_above_that_mixture_meV_per_atom": 70}, "notes_on_the_results": {"notes": ["DFT reaches this structure both by itself and after a learned potential has taken the relaxation's first steps. No distortion of lower symmetry was looked for, except any that an order of spins or orbitals brings, so the crystal may be unstable against one.", "With a gap as narrow as this crystal's, r²SCAN+rVV10 can put the wrong valley lowest, as it does in Ge.", "No moments survive from a start with parallel spins.", "The band gap is direct, at the zone-boundary point k = (0.5, 0, 0). Here k is in the reciprocal axes of the conventional cell.", "In r²SCAN+rVV10, a gap as narrow as this crystal's is often half the real one, or less."], "on_the_method": {"known_error": "On compounds with a large volume per atom in our tests, it missed measured formation enthalpies by 0.06 eV per atom and volumes by 1.7% on average. Its competing phases and elements may have used any of our builds. Put on one zero, their energies agreed within 0.13 meV per atom in nine of ten, but about one magnetic run in fifty ended in another state."}}, "run_times": {"relaxation_and_ground_state": ["The learned potential PET-MAD, first guess at the structure, which DFT may not use (14 atoms): 9 s on 4 vCPUs (Intel Xeon).", "r²SCAN+rVV10 single point (14 atoms, 3×3×3 k-mesh, spin-polarised): 6 s on 16 vCPUs (AMD EPYC).", "r²SCAN+rVV10 single point, 2 runs (14 atoms): 28 s (24 k-points) and 35 s (18 k-points, spin-polarised) on 4 vCPUs (Intel Xeon).", "r²SCAN+rVV10 relaxation, 4 runs (14 atoms): from 7 s (3×3×3 k-mesh, 2 steps) to 20 s (36 k-points, 9 steps) on 16 vCPUs, summing to 53 s.", "r²SCAN+rVV10 single point with band energies, 3 runs (14 atoms, 54 k-points): from 9 s (bands at 18 k-points) to 26 s (bands at 107 k-points) on 16 vCPUs (Intel Xeon), summing to 46 s.", "r²SCAN+rVV10+SOC single point with band energies (14 atoms, 24 k-points, bands at 12 k-points): 12 s on 16 vCPUs (AMD EPYC).", "Together these used 36 vCPU-minutes."]}}